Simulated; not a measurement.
{"formula": "YHf2Zn6", "space_group": "P6/mmm", "property": "optical response and colour of a metal", "method": {"name": "r²SCAN", "program": "dft", "known_error": "In our tests on 21 metals, its reflectance near 633 nm missed the measured one by 4 percentage points in the median, but by 19 to 28 in copper, TiN and AuAl₂, and in an earlier test by 38 in VN."}, "notes": ["The spectrum is that of independent particles, without local fields or spin–orbit coupling. The free electrons' damping isn't calculated, but taken as 0.1 eV. The transitions between bands are smeared by 0.1 eV, and their lifetimes, which would smooth peaks and dips, are left out.", "A reflectance is a flat surface's at normal incidence, and the colour is that of its mirror reflection in daylight. They and ε are means over polarisations. The film is free-standing and has that mean ε, and the sunlight is AM1.5G. The sphere is far smaller than the wavelength, and a value for a range is a mean over photon energy. The dip is the lowest clear local minimum from 390 to 750 nm, and its place is only rough.", "The lowest plasmon is taken as the first energy at which ε₁ rises through zero with an ε₂ under 2, or under 5 if that zero is sharp. The strongest peak of energy loss can lie far higher. Over 8 eV ε₁ often grazes zero, so the plasmon can be many eV wide, and another zero could have counted. Its energy hasn't been tested against measurement."], "values": {"unscreened_plasma_energy_of_free_electrons_eV": 4.34, "least_unscreened_plasma_energy_over_polarisations_eV": 3.83, "polarisation_of_plasmon_and_onset": "along c", "lowest_plasmon_eV": 14.54, "interband_onset_eV": null, "reflectance_percent": {"450 nm": 41, "550 nm": 48, "633 nm": 53, "650 nm": 55}, "permittivity_at_633_nm": {"ε1": -4.5, "ε2": 15}, "dip_in_reflectance": {"wavelength_nm": 400, "reflectance_percent": 36}, "interband_ε2": {"0.5 eV": 61, "0.75 eV": 27, "1 eV": 17, "1.25 eV": 23, "1.5 eV": 26, "2 eV": 14, "3 eV": 8.2, "5 eV": 12}, "plasmonic_quality_−ε1/ε2_at_633_nm": 0.31, "colour_CIELAB": {"L*": 75, "a*": 2, "b*": 8, "C*": 8}, "sunlight_absorbed_by_an_opaque_piece_percent": 44, "daylight_through_a_10_nm_film_percent": 36, "width_of_hyperbolic_range_eV": 0.0, "absorption_of_a_small_sphere_in_water_um2_per_um3": {"400 to 700 nm": 20, "700 to 1350 nm": 6.4}, "mean_interband_ε2_from_800_to_2500_nm": 27}, "structure": {"cell": {"a": 7.491, "c": 3.229}, "sites": [["Y", "1a", 0, 0, 0], ["Hf", "2c", "1/3", "2/3", 0], ["Zn", "6k", 0.3388, 0, 0.5]], "relaxed_in": "r²SCAN", "starting_structure": "a calculated one from the Alexandria database"}, "ground_state": {"method": "r²SCAN", "program": "dft", "energy_above_hull_meV_per_atom": 40, "magnetic_order": "none"}, "notes_on_the_results": {"notes": ["The free electrons' plasma energy is 4.34 eV (3.8 across c and 5.2 along c). The plasmon is given for light polarised along c, where the crystal conducts best. That polarisation's ε₁ first rises through zero at 1.30 eV, but with an ε₂ of 20 that is too damped to count as a plasmon. The lowest zero that is sharp, or has little loss, is the plasmon at 14.54 eV.", "Up to 8 eV, the mean ε₂ of the transitions between bands has local peaks of 25 at 1.5 eV and 15 at 4.6 eV. For light polarised along c, the ε₂ of the transitions between bands is already over 1 at 0.3 eV, the lowest energy that is looked at, so no onset is given. A clear window, in which it stays under 1 just above the plasmon, is looked for only where the plasmon lies under 5 eV.", "At 633 nm, by axis, ε is −1.5 + 11i across c and −11 + 21i along c. Depending on the polarisation, it reflects 47% across c and 66% along c, a contrast of 18 points by the unrounded values.", "The absorption of a small sphere of it in water has no strong, clear peak between 0.5 and 5 eV, but rises to 46 μm² per μm³ by 5 eV. The sphere's plasmon needs ε₁ near −3.5 and a small ε₂.", "From 2.10 eV to 3.15 eV, ε₁ is negative for one polarisation and positive for another, and that is the widest of several such stretches. But to count as hyperbolic it has to be larger in size than ε₂ in both, and no such range is 0.05 eV wide. Within that stretch it comes nearest at 2.82 eV, where ε is 3.6 + 9.2i across c and −3.2 + 8.4i along c."]}, "run_times": {"this_property": ["r²SCAN single point with independent-particle optics (9 atoms, 504 k-points, 133 bands, k·p interpolation between the k-points): 83 s on 4 vCPUs (AMD EPYC)."]}}